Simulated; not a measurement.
{"formula": "Ca3Cu3Ga8", "space_group": "C2/m", "property": "Bader charges", "method": {"name": "r²SCAN, with Bader's analysis of the density", "program": "our DFT code", "known_error": "In our tests on over 100 crystals, our DFT code's and VASP's mean charges of an element differed by 0.01 e in the median, and by about 0.3 e at most, in perchlorates, where our DFT code's match a calculation with all the electrons."}, "notes": ["Sites are numbered by element in the order of the structure's list, and are given only where an element's atoms differ by 0.05 e or more.", "A Bader charge is not an oxidation state: in a salt it's usually smaller, and in an alloy it also counts how the atoms share the space.", "Our own script averages the atoms' charges, and gives any maximum of the density on a bond between two like atoms of a non-metal or metalloid to those atoms.", "Electrons between the atoms, as in an electride, count as an atom's unless the density has a maximum there."], "structure": {"cell": {"a": 15.639, "b": 4.244, "c": 9.378, "beta": 126.39}, "sites": [["Ca", "2a", 0, 0, 0], ["Ca", "4i", 0.295, 0, 0.2926], ["Cu", "2c", 0, 0, 0.5], ["Cu", "4i", 0.3465, 0, 0.9891], ["Ga", "4i", 0.1406, 0, 0.4268], ["Ga", "4i", 0.1482, 0, 0.8728], ["Ga", "4i", 0.344, 0, 0.7206], ["Ga", "4i", 0.4962, 0, 0.3128]], "relaxed_in": "r²SCAN", "starting_structure": "a calculated one from the Alexandria database"}, "values": {"mean_charges_e": {"Ca": 1.34, "Cu": -0.5, "Ga": -0.32}, "charges_of_unlike_sites_e": {"Cu1": -0.34, "Cu2": -0.58, "Ga1": -0.36, "Ga2": -0.28, "Ga3": -0.48, "Ga4": -0.14}, "mean_basin_volumes_Å3": {"Ca": 13.3, "Cu": 17.5, "Ga": 19.8}}, "ground_state": {"method": "r²SCAN", "program": "our DFT code", "energy_above_hull_meV_per_atom": 61, "magnetic_order": "none"}, "notes_on_the_results": {"notes": ["The remaining notes are on the crystal's structure and ground state.", "Another structure of this formula, one from Alexandria in space group Immm, lies 39 meV per atom below the crystal."]}, "run_times": {"this_property": ["Our DFT code, r²SCAN single point with Bader charges (14 atoms, 400 k-points): 36 s on 16 vCPUs (Intel Xeon)."]}}